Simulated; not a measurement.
{"formula": "SrMgAu2Al", "space_group": "I-4m2", "property": "relaxed structure and formation energy", "method": {"name": "r²SCAN", "program": "our DFT code", "known_error": "On alloys and other crystals with few anions or none in our tests, it missed measured formation enthalpies by 0.05 eV per atom and volumes by 1.5% on average. Its competing phases and elements may have used any of our builds. Put on one zero, their energies agreed within 0.13 meV per atom in nine of ten, but about one magnetic run in fifty ended in another state."}, "notes": ["A learned potential took the relaxation's first steps, and DFT finished it. No distortion of lower symmetry was looked for, except any that an order of spins or orbitals brings, so the crystal may be unstable against one.", "The values with spin–orbit coupling rest on a further run, with no atom moved. All the others leave it out. In our tests on six compounds, our DFT code and VASP differed by 0.01 eV per atom on average in the coupling's effect on the formation energy.", "The hull is built from a list of measured and predicted phases of these elements, in the same method. Most of those were relaxed by a learned potential and then loosely by DFT, which in a few left the potential's cell as it was.", "In our tests the cohesive energies of 22 transition metals missed by 0.4 eV per atom on average, and a compound carries its elements' errors in proportion.", "The states at the Fermi level are averaged over about 0.1 eV.", "The formation energy is relative to fcc Sr (ferromagnetic in r²SCAN, unlike the real metal; the moments lower that metal by about 8 meV per Sr atom), hcp Mg, fcc Au and fcc Al.", "Our list of phases has no other structure of this formula, so none was compared."], "values": {"formation_energy_eV_per_atom": -0.676, "energy_above_hull_meV_per_atom": 7, "cohesive_energy_eV_per_atom": 3.46, "band_gap_eV": 0.0, "states_at_fermi_level_per_eV_per_atom": 0.52, "unenhanced_sommerfeld_coefficient_mJ_per_K2_per_mol_of_atoms": 1.22, "density_g_per_cm3": 7.88, "volume_Å3_per_atom": 22.46, "magnetic_order": "none", "formation_energy_with_spin_orbit_eV_per_atom": -0.697, "band_gap_with_spin_orbit_eV": 0.0, "states_at_fermi_level_with_spin_orbit_per_eV_per_atom": 0.5, "dimensions_of_bonding": 3, "is_polar": false, "nearest_neighbours_Å": {"Au–Al": 2.66, "Mg–Au": 2.66, "Sr–Au": 3.4}, "neighbours": {"Sr": "8 Au at 3.40 Å, 4 Mg at 3.67 Å and 4 Al at 3.67 Å", "Mg": "4 Au at 2.66 Å, 4 Al at 3.08 Å and 4 Sr at 3.67 Å [distorted cuboctahedron]", "Au": "2 Mg at 2.66 Å, 2 Al at 2.66 Å, 1 Au at 2.85 Å and 4 Sr at 3.40 Å", "Al": "4 Au at 2.66 Å, 4 Mg at 3.08 Å and 4 Sr at 3.67 Å [distorted cuboctahedron]"}, "lowest_mixture_of_other_formulas": [{"formula": "SrMg2Au2", "space_group": "I4/mmm", "share_of_atoms": 0.5, "formation_energy_eV_per_atom": -0.664, "structure_is_from": "OQMD"}, {"formula": "SrAu2Al2", "space_group": "I4/mmm", "share_of_atoms": 0.5, "formation_energy_eV_per_atom": -0.701, "structure_is_from": "OQMD"}], "energy_above_that_mixture_meV_per_atom": 7}, "structure": {"cell": {"a": 4.358, "c": 11.826}, "sites": [["Sr", "2a", 0, 0, 0], ["Mg", "2c", 0, 0.5, 0.25], ["Au", "4e", 0, 0, 0.3794], ["Al", "2d", 0, 0.5, 0.75]], "relaxed_in": "r²SCAN", "before_relaxation": {"source": "a calculated one from the Alexandria database", "space_group": "I-4m2", "cell": {"a": 4.381, "c": 11.992}, "sites": [["Sr", "2a", 0, 0, 0], ["Mg", "2c", 0, 0.5, 0.25], ["Au", "4e", 0, 0, 0.3797], ["Al", "2d", 0, 0.5, 0.75]]}}, "notes_on_the_results": {"notes": ["No lower state came from starting with parallel spins."]}, "run_times": {"relaxation_and_ground_state": ["The learned potential PET-MAD, first guess at the structure, which DFT may not use (5 atoms): 12 s on 4 vCPUs (AMD EPYC).", "Our DFT code, r²SCAN single point, 5 runs (5 atoms): from 7 s (256 k-points, light settings) to 14 s (864 k-points) on 4 vCPUs (AMD EPYC), summing to 50 s.", "Our DFT code, r²SCAN relaxation (5 atoms, 400 k-points, 5 steps): 16 s on 4 vCPUs (AMD EPYC).", "Our DFT code, r²SCAN relaxation (5 atoms, 864 k-points, 4 steps): 9 s on 16 vCPUs (AMD EPYC).", "Our DFT code, r²SCAN single point with band energies (5 atoms, 400 k-points, bands at 184 k-points): 22 s on 4 vCPUs (AMD EPYC).", "Our DFT code, r²SCAN single point with density of states (5 atoms, 243 k-points, 1,944-point k-mesh for the density of states): 18 s on 4 vCPUs (AMD EPYC).", "Our DFT code, r²SCAN+SOC single point with density of states (5 atoms, 243 k-points, 1,944-point k-mesh for the density of states): 15 s on 16 vCPUs (AMD EPYC).", "Together these used 14 vCPU-minutes."]}}